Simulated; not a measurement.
{"series": "On fluorinated rutile SnO₂(110), with 9.3 F per nm², one Sn atom takes one acnac after another", "what_changes": "their number", "about": "These values are gathered from the members' own records, and the series may have further members that aren't given here. A pair of members is compared in the methods that have both. The methods disagree on it if two put it in opposite orders, each by more than any stated margin, and it's otherwise too close to tell if one is within that margin. Signs are counted likewise. A percentage is null where the mean size is within the margin. Agreement between methods doesn't show that they're right.", "quantities": [{"quantity": "the energy to take up the last ligand from its acid, in eV", "methods_and_checks": ["A model of a step in thermal atomic layer etching. Materials and reagents are varied systematically, so this pair needn't be a known or workable etch. Each value is the energy of its equation's right side less the left, so a large positive one is a very unfavourable step. What isn't in square brackets is a gas. Each gas is the one written molecule, though some would condense or form dimers, as those of Al and Ga do strongly. Plane-wave PAW DFT, with no zero-point terms. Learned potentials proposed the structures, r²SCAN+rVV10 converged them, and any other method is a single point on those. RPBE has no dispersion term, so can put a state that dispersion binds, as it does a large adsorbed molecule, far too high. This sort missed our check against the temperatures at which chlorosilanes and TiCl₄ begin to etch fluoride powders, which tests only an order. Over 17 cases, the energy of an atom's whole removal from one flat face in r²SCAN+rVV10 put 28 of 38 like pairs (74%) in the measured order, where the mark was 75% and chance gives 50%. Those cases rest on seven slabs, and no other ligand or sort of surface was tested. With two or more ligands on the atom, one search alone can miss a far lower form. "], "members": [{"member": "1", "note": "[surface] + Hacnac → [Sn with 1 acnac] + HF. acnac is 4-iminopent-2-en-2-olate. By a learned potential, the surface with 1 acnac on its Sn atom and 1 F fewer is metastable by about 0.3 eV. Its own record lists a doubt.", "r²SCAN+rVV10": 0.01, "HSE06-D3(BJ)": 0.0, "rev-vdW-DF2": 0.08, "RPBE": 1.19}, {"member": "2", "note": "[Sn with 1 acnac] + Hacnac → [Sn with 2 acnac] + HF. With 2 acnac, 2 of the surface's own O have changed site. That state's energy includes this, on which the methods can differ much. With 2 acnac, the Sn atom has moved 2.2 Å from its site, and is already partly removed. acnac is 4-iminopent-2-en-2-olate. By a learned potential, the surface with 1 acnac on its Sn atom and 1 F fewer is metastable by about 0.3 eV. Its own record lists a doubt.", "r²SCAN+rVV10": -0.08, "HSE06-D3(BJ)": -0.22, "rev-vdW-DF2": -0.25, "RPBE": 0.2}, {"member": "3", "note": "[Sn with 2 acnac] + Hacnac → [Sn with 3 acnac] + HF. With 2 acnac, 2 of the surface's own O have changed site. That state's energy includes this, on which the methods can differ much. With 2 acnac, the Sn atom has moved 2.2 Å from its site, and is already partly removed. With 3 acnac, 2 of the surface's own O have changed site. That state's energy includes this, on which the methods can differ much. With 3 acnac, the Sn atom has moved 6.3 Å from its site, and is already partly removed. acnac is 4-iminopent-2-en-2-olate. By a learned potential, the surface with 3 acnac on its Sn atom and 3 F fewer is metastable by about 0.3 eV. Its own record lists a doubt.", "r²SCAN+rVV10": -0.15, "HSE06-D3(BJ)": -0.28, "rev-vdW-DF2": -0.1, "RPBE": 0.72}], "agreement": {"margin": 0.03, "all methods but RPBE": {"on_each_member's_sign": {"agree": 2, "disagree": 0, "too_close_to_tell": 1}, "on_each_pair's_order": {"agree": 2, "disagree": 1}}, "all methods": {"on_each_member's_sign": {"agree": 0, "disagree": 2, "too_close_to_tell": 1}, "on_each_pair's_order": {"agree": 2, "disagree": 1}}, "HSE06-D3(BJ) against r²SCAN+rVV10": {"on_each_member's_sign": {"agree": 2, "disagree": 0, "too_close_to_tell": 1}, "on_each_pair's_order": {"agree": 3, "disagree": 0}, "mean_difference": -0.0933, "mean_absolute_difference_as_percent_of_the_mean_size": 116.7, "mean_absolute_difference_in_changes_between_members_as_percent_of_their_mean_size": 81.2}, "rev-vdW-DF2 against r²SCAN+rVV10": {"on_each_member's_sign": {"agree": 2, "disagree": 0, "too_close_to_tell": 1}, "on_each_pair's_order": {"agree": 2, "disagree": 1}, "mean_difference": -0.0167, "mean_absolute_difference_as_percent_of_the_mean_size": 120.8, "mean_absolute_difference_in_changes_between_members_as_percent_of_their_mean_size": 150.0}, "RPBE against r²SCAN+rVV10": {"on_each_member's_sign": {"agree": 0, "disagree": 2, "too_close_to_tell": 1}, "on_each_pair's_order": {"agree": 2, "disagree": 1}, "mean_difference": 0.777, "mean_absolute_difference_as_percent_of_the_mean_size": 970.8, "mean_absolute_difference_in_changes_between_members_as_percent_of_their_mean_size": 562.5}}}, {"quantity": "the energy for the atom to leave with its ligands, in eV", "methods_and_checks": ["A model of a step in thermal atomic layer etching. Materials and reagents are varied systematically, so this pair needn't be a known or workable etch. Each value is the energy of its equation's right side less the left, so a large positive one is a very unfavourable step. What isn't in square brackets is a gas. Each gas is the one written molecule, though some would condense or form dimers, as those of Al and Ga do strongly. Plane-wave PAW DFT, with no zero-point terms. Learned potentials proposed the structures, r²SCAN+rVV10 converged them, and any other method is a single point on those. RPBE has no dispersion term, so can put a state that dispersion binds, as it does a large adsorbed molecule, far too high. This sort missed our check against the temperatures at which chlorosilanes and TiCl₄ begin to etch fluoride powders, which tests only an order. Over 17 cases, the energy of an atom's whole removal from one flat face in r²SCAN+rVV10 put 28 of 38 like pairs (74%) in the measured order, where the mark was 75% and chance gives 50%. Those cases rest on seven slabs, and no other ligand or sort of surface was tested. With two or more ligands on the atom, one search alone can miss a far lower form. "], "members": [{"member": "1", "note": "[Sn with 1 acnac] → [vacancy] + SnF₃(acnac). By a learned potential, the surface with 1 acnac on its Sn atom and 1 F fewer is metastable by about 0.3 eV. Its own record lists a doubt.", "r²SCAN+rVV10": 5.24, "HSE06-D3(BJ)": 5.05, "rev-vdW-DF2": 4.05, "RPBE": 1.18}, {"member": "2", "note": "[Sn with 2 acnac] → [vacancy] + SnF₂(acnac)₂. With 2 acnac, 2 of the surface's own O have changed site. That state's energy includes this, on which the methods can differ much. With 2 acnac, the Sn atom has moved 2.2 Å from its site, and is already partly removed. By a learned potential, the surface with 2 acnac on its Sn atom and 2 F fewer is metastable by about 0.3 eV. Its own record lists a doubt.", "r²SCAN+rVV10": 4.92, "HSE06-D3(BJ)": 4.9, "rev-vdW-DF2": 4.01, "RPBE": 0.99}, {"member": "3", "note": "[Sn with 3 acnac] → [vacancy] + SnF(acnac)₃. With 3 acnac, 2 of the surface's own O have changed site. That state's energy includes this, on which the methods can differ much. With 3 acnac, the Sn atom has moved 6.3 Å from its site, and is already partly removed. By a learned potential, the surface with 3 acnac on its Sn atom and 3 F fewer is metastable by about 0.3 eV. Its own record lists a doubt.", "r²SCAN+rVV10": 5.93, "HSE06-D3(BJ)": 6.02, "rev-vdW-DF2": 4.95, "RPBE": 1.51, "ωB97M-V": 6.2}], "agreement": {"margin": 0.03, "all methods but RPBE": {"on_each_member's_sign": {"agree": 3, "disagree": 0}, "on_each_pair's_order": {"agree": 3, "disagree": 0}}, "all methods": {"on_each_member's_sign": {"agree": 3, "disagree": 0}, "on_each_pair's_order": {"agree": 3, "disagree": 0}}, "HSE06-D3(BJ) against r²SCAN+rVV10": {"on_each_member's_sign": {"agree": 3, "disagree": 0}, "on_each_pair's_order": {"agree": 3, "disagree": 0}, "mean_difference": -0.04, "mean_absolute_difference_as_percent_of_the_mean_size": 1.9, "mean_absolute_difference_in_changes_between_members_as_percent_of_their_mean_size": 27.7}, "rev-vdW-DF2 against r²SCAN+rVV10": {"on_each_member's_sign": {"agree": 3, "disagree": 0}, "on_each_pair's_order": {"agree": 3, "disagree": 0}, "mean_difference": -1.03, "mean_absolute_difference_as_percent_of_the_mean_size": 19.1, "mean_absolute_difference_in_changes_between_members_as_percent_of_their_mean_size": 27.7}, "RPBE against r²SCAN+rVV10": {"on_each_member's_sign": {"agree": 3, "disagree": 0}, "on_each_pair's_order": {"agree": 3, "disagree": 0}, "mean_difference": -4.14, "mean_absolute_difference_as_percent_of_the_mean_size": 77.1, "mean_absolute_difference_in_changes_between_members_as_percent_of_their_mean_size": 48.5}}}, {"quantity": "the energy of the whole removal from this site, in eV", "methods_and_checks": ["A model of a step in thermal atomic layer etching. Materials and reagents are varied systematically, so this pair needn't be a known or workable etch. Each value is the energy of its equation's right side less the left, so a large positive one is a very unfavourable step. What isn't in square brackets is a gas. Each gas is the one written molecule, though some would condense or form dimers, as those of Al and Ga do strongly. Plane-wave PAW DFT, with no zero-point terms. Learned potentials proposed the structures, r²SCAN+rVV10 converged them, and any other method is a single point on those. RPBE has no dispersion term, so can put a state that dispersion binds, as it does a large adsorbed molecule, far too high. This sort missed our check against the temperatures at which chlorosilanes and TiCl₄ begin to etch fluoride powders, which tests only an order. Over 17 cases, the energy of an atom's whole removal from one flat face in r²SCAN+rVV10 put 28 of 38 like pairs (74%) in the measured order, where the mark was 75% and chance gives 50%. Those cases rest on seven slabs, and no other ligand or sort of surface was tested. With two or more ligands on the atom, one search alone can miss a far lower form. "], "members": [{"member": "1", "note": "[surface] + Hacnac → [vacancy] + SnF₃(acnac) + HF. Its own record lists a doubt.", "r²SCAN+rVV10": 5.25, "HSE06-D3(BJ)": 5.05, "rev-vdW-DF2": 4.13, "RPBE": 2.37, "ωB97M-V": 5.28}, {"member": "2", "note": "[surface] + 2 Hacnac → [vacancy] + SnF₂(acnac)₂ + 2 HF. Its own record lists a doubt.", "r²SCAN+rVV10": 4.85, "HSE06-D3(BJ)": 4.68, "rev-vdW-DF2": 3.84, "RPBE": 2.39, "ωB97M-V": 4.87}, {"member": "3", "note": "[surface] + 3 Hacnac → [vacancy] + SnF(acnac)₃ + 3 HF. Its own record lists a doubt.", "r²SCAN+rVV10": 5.71, "HSE06-D3(BJ)": 5.52, "rev-vdW-DF2": 4.68, "RPBE": 3.62, "ωB97M-V": 5.66}], "agreement": {"margin": 0.03, "all methods but RPBE": {"on_each_member's_sign": {"agree": 3, "disagree": 0}, "on_each_pair's_order": {"agree": 3, "disagree": 0}}, "all methods": {"on_each_member's_sign": {"agree": 3, "disagree": 0}, "on_each_pair's_order": {"agree": 2, "disagree": 0, "too_close_to_tell": 1}}, "HSE06-D3(BJ) against r²SCAN+rVV10": {"on_each_member's_sign": {"agree": 3, "disagree": 0}, "on_each_pair's_order": {"agree": 3, "disagree": 0}, "mean_difference": -0.187, "mean_absolute_difference_as_percent_of_the_mean_size": 3.5, "mean_absolute_difference_in_changes_between_members_as_percent_of_their_mean_size": 3.5}, "rev-vdW-DF2 against r²SCAN+rVV10": {"on_each_member's_sign": {"agree": 3, "disagree": 0}, "on_each_pair's_order": {"agree": 3, "disagree": 0}, "mean_difference": -1.05, "mean_absolute_difference_as_percent_of_the_mean_size": 20.0, "mean_absolute_difference_in_changes_between_members_as_percent_of_their_mean_size": 12.8}, "ωB97M-V against r²SCAN+rVV10": {"on_each_member's_sign": {"agree": 3, "disagree": 0}, "on_each_pair's_order": {"agree": 3, "disagree": 0}, "mean_difference": 0.0, "mean_absolute_difference_as_percent_of_the_mean_size": 0.6, "mean_absolute_difference_in_changes_between_members_as_percent_of_their_mean_size": 9.3}, "RPBE against r²SCAN+rVV10": {"on_each_member's_sign": {"agree": 3, "disagree": 0}, "on_each_pair's_order": {"agree": 2, "disagree": 0, "too_close_to_tell": 1}, "mean_difference": -2.48, "mean_absolute_difference_as_percent_of_the_mean_size": 47.0, "mean_absolute_difference_in_changes_between_members_as_percent_of_their_mean_size": 91.9}}}]}